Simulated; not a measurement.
{"formula": "Ca8Au2Zn", "space_group": "Cm", "property": "electric field gradients and quadrupole couplings", "method": {"name": "r²SCAN", "program": "dft", "known_error": "These runs use's own PAW data, which differ from the ground state's."}, "notes": ["The gradients are for atoms at rest. Vzz is the tensor's principal value of largest size. A coupling is the size of eQVzz/h, for the isotope's tabulated quadrupole moment Q (Stone, IAEA, INDC(NDS)-0833, 2021). A site's number counts its element's sites in the structure's order.", "Spin–orbit coupling is left out, which can move the gradients at and beside Au. In our tests it moved some heavy elements' by next to nothing, and Bi's in Bi₂Se₃ by over half."], "caution": "Some of these results are doubtful; see the notes after them.", "structure": {"cell": {"a": 9.222, "b": 13.401, "c": 6.006, "beta": 105.44}, "sites": [["Ca", "2a", 0, 0, 0], ["Ca", "2a", 0.2636, 0, 0.6179], ["Ca", "4b", 0.1291, 0.2683, 0.8059], ["Ca", "4b", 0.3296, 0.369, 0.3932], ["Ca", "4b", 0.4314, 0.1316, 0.2087], ["Au", "4b", 0.1325, 0.1853, 0.3109], ["Zn", "2a", 0.6319, 0, 0.9323]], "relaxed_in": "r²SCAN", "starting_structure": "a calculated one from the Alexandria database"}, "values": {"sites": {"Ca1": {"Vzz_1e21_V_per_m2": 2.0, "asymmetry": 0.32, "isotope": "43Ca", "quadrupole_coupling_size_MHz": 1.97, "highest_NQR_line_MHz": 0.418}, "Ca2": {"Vzz_1e21_V_per_m2": 2.44, "asymmetry": 0.54, "isotope": "43Ca", "quadrupole_coupling_size_MHz": 2.41, "highest_NQR_line_MHz": 0.5}, "Ca3": {"Vzz_1e21_V_per_m2": 2.31, "asymmetry": 0.98, "isotope": "43Ca", "quadrupole_coupling_size_MHz": 2.28, "highest_NQR_line_MHz": 0.438}, "Ca4": {"Vzz_1e21_V_per_m2": -1.8, "asymmetry": 0.21, "isotope": "43Ca", "quadrupole_coupling_size_MHz": 1.77, "highest_NQR_line_MHz": 0.378}, "Ca5": {"Vzz_1e21_V_per_m2": 2.89, "asymmetry": 0.55, "isotope": "43Ca", "quadrupole_coupling_size_MHz": 2.85, "highest_NQR_line_MHz": 0.592}, "Au": {"Vzz_1e21_V_per_m2": -7.48, "asymmetry": 0.73, "Vzz_axis": "towards a neighbouring Ca", "isotope": "197Au", "quadrupole_coupling_size_MHz": 99.0, "highest_NQR_line_MHz": 53.7}, "Zn": {"Vzz_1e21_V_per_m2": -1.29, "asymmetry": 0.63, "isotope": "67Zn", "quadrupole_coupling_size_MHz": 3.81, "highest_NQR_line_MHz": 1.07}}}, "ground_state": {"method": "r²SCAN", "program": "dft", "energy_above_hull_meV_per_atom": 68, "magnetic_order": "none"}, "notes_on_the_results": {"notes": ["By Löwdin's projections in the DFT code, Au's d orbitals hold 9.67 electrons, and dxy + dx²−y² − (dxz + dyz)/2 − dz² is −0.01, with z along the axis of Vzz. These counts move charge from anions to cations, so they compare only between sites with like neighbours, and to about 0.03 electron. A positive imbalance makes Vzz more positive, but uneven p orbitals, which aren't counted, often outweigh it.", "The gradient at Au is less sure than the known error says. Those of linear gold(I) were 11 to 38% too small, and those of square-planar gold(III) up to 1.9 mm/s off, most of all where the measured one is near zero.", "At Ca1, Ca2, Ca3, Ca4, Ca5 and Zn, a coarser mesh of k-points may change the gradient by up to a quarter, or by 0.04 × 10²¹ V/m² where it is small.", "Where the asymmetry is near 1, Vzz's sign and axis say little."]}, "run_times": {"this_property": ["r²SCAN single point with electric field gradients (11 atoms, 588 k-points): 6.3 min on 4 vCPUs (Intel Xeon).", "r²SCAN single point with electric field gradients on a coarser k-mesh as a check (11 atoms, 288 k-points): 2.6 min on 4 vCPUs (Intel Xeon).", "r²SCAN single point (11 atoms, 288 k-points): 35 s on 16 vCPUs (AMD EPYC).", "Together these used 45 vCPU-minutes."]}}